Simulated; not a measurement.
{"formula": "MgB9N", "space_group": "R-3m", "property": "surface energy and band edges", "of": {"face": "(0 1 -1 2)", "termination": "4 B, with 2 B at 0.77 Å beneath it as cut"}, "method": {"name": "r²SCAN on a slab, with HSE06 for the band edges that are marked so", "program": "dft", "known_error": "In our tests on ten faces, ionisation energies were on average 0.4 eV off in HSE06 and 0.8 in r²SCAN, and up to 1.1 and 1.7 too low (MgO), and seven faces' affinities 0.3 and 0.4 eV off on average, and up to 0.9 and 1.2; the surface energy is untested."}, "notes": ["The band edges given are the crystal's own.", "Broken B–B bonds may be left dangling, and a face that rebonds can have a far lower energy and other band edges.", "The surface stress is rough: in our test on one face of a metal, it went from 0.8 to 1.9 N/m with the mesh and the thickness.", "The cut breaks 39.6 B–B (1.74 to 1.80 Å) bonds per nm², for the two new faces together.", "The slab is bare and stoichiometric. A learned potential (PET-OMat) chose its cut and starting positions, from which r²SCAN relaxed it, with its middle held. A reconstruction may have been missed.", "The remaining notes are on the crystal's structure and ground state.", "The gap in r²SCAN is typically 20 to 30% too narrow, by our tests."], "caution": "Some of these results are doubtful; see the notes after them.", "values": {"surface_energy_J_per_m2": 3.59, "ionisation_energy_eV": 6.37, "electron_affinity_eV": 4.48, "ionisation_energy_hse06_eV": 6.64, "electron_affinity_hse06_eV": 4.27, "work_function_eV": 5.65, "gap_at_face_eV": 0.0, "tensile_surface_stress_averaged_over_directions_N_per_m": 0.7, "outer_atoms_move_out_from_slab_middle_A": {"B": {"least": -0.2, "greatest": 0.04}}}, "structure": {"cell": {"a": 5.478, "c": 19.987}, "sites": [["Mg", "6c", 0, 0, 0.1959], ["B", "18h", 0.1059, 0.8941, 0.5361], ["B", "18h", 0.1078, 0.8922, 0.0676], ["B", "18h", 0.1562, 0.8438, 0.6827], ["N", "6c", 0, 0, 0.3004]], "relaxed_in": "r²SCAN", "starting_structure": "a measured one from the Crystallography Open Database", "slab": {"atoms": 110, "thickness_A": 21.4, "surface_cell": {"a": 5.48, "b": 7.37, "gamma": 90.0}}}, "ground_state": {"method": "r²SCAN", "program": "dft", "energy_above_hull_meV_per_atom": 0, "magnetic_order": "none"}, "notes_on_the_results": {"notes": ["The face has states of its own at the Fermi level. Moments or a larger reconstruction could open a gap and lower the energy.", "HSE06 was run on a mesh that is coarse for a slab with no gap, so its band edges are less sure.", "Another cut of this face gives 3.48 J/m²."]}, "run_times": {"this_property": ["The learned potential PET-OMat, first guess at the structure, which DFT may not use (22 atoms): 8 s on 4 vCPUs (AMD EPYC).", "The learned potential PET-OMat, screening and relaxations of candidate slabs, 4 runs: from 57 s (at most 128 atoms, 1 face) to 4.9 min (at most 128 atoms, 11 faces) on 16 vCPUs (Intel Xeon), summing to 9.5 min.", "r²SCAN relaxation in a fixed cell, 11 runs (cell with vacuum): from 16 s (44 atoms, 9 k-points, 5 steps) to 5.8 min (110 atoms, 35 k-points, 4 steps) on 16 vCPUs, summing to 22 min.", "r²SCAN single point, 14 runs: from 9 s (44 atoms, 100 k-points, cell with vacuum) to 4.0 min (110 atoms, 80 k-points, cell with vacuum) on 16 vCPUs, summing to 11 min.", "r²SCAN single point, 2 runs: 13 s (22 atoms, 192 k-points) and 17 s (44 atoms, 16 k-points, cell with vacuum) on 4 vCPUs (AMD EPYC).", "HSE06 single point with band energies (22 atoms, 108 k-points, bands at 3 k-points): 49 s on 16 vCPUs (AMD EPYC).", "r²SCAN single point with band energies, 2 runs (22 atoms, bands at 1 k-point): 3 s (50 k-points) and 4 s (108 k-points) on 4 vCPUs (AMD EPYC).", "r²SCAN single point with band energies (110 atoms, 24 k-points, bands at 22 k-points, cell with vacuum): 2.3 min on 16 vCPUs (AMD EPYC).", "HSE06 single point, 4 runs (cell with vacuum): from 66 s (44 atoms, 16 k-points) to 15 min (66 atoms, 16 k-points) on 16 vCPUs (AMD EPYC), summing to 35 min.", "Together these used 22 vCPU-hours.", "These runs were for 4 cuts of its faces together."]}}